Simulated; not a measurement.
{"fragment": "SiCl(CH3)3", "formula": "SiC3H9Cl", "face": "Ir(111)", "about": "Part of a network of reactions for the thermal atomic layer deposition of Ir on itself. The slab was cut from the crystal at rev-vdW-DF2's lattice (a = 3.859 Å), and is 11.1 Å thick, with its lowest 67% of atoms held. In rev-vdW-DF2's tests of this slab with Cl, CO and an adatom, a finer k-mesh than the energies' moved an energy of adsorption by up to 0.02 eV (1.0%), a wider cell (where the site was the same) by 0.05 eV (2.3%), and more held layers by 0.06 eV (2.9%), where the percentages are of those energies' mean size.", "method": "Plane-wave PAW DFT. rev-vdW-DF2 made the structures and vibrations, from starts that learned potentials proposed, and r²SCAN+rVV10, optB88-vdW and RPBE are single points on those structures. optB88-vdW is close kin to rev-vdW-DF2, so their agreement shows little, and RPBE has no dispersion, so it binds large fragments too weakly. A star marks what is adsorbed. Each fragment is alone in its cell on a clean face, where a film that grows is crowded and rough. Energies are electronic, with no zero-point energy unless they say so. The slab is Ir96, with its lowest 64 atoms held, in a cell of 1.03 nm² by 30 Å, with a dipole correction. Its k-mesh is 2×2 shifted for structures and 3×3 shifted for energies, which are extrapolated from a Gaussian smearing of 0.2 eV. Each energy had a search for lower electronic states. rev-vdW-DF2's also tested for a magnet, and the other methods have spin only where it found one. Free molecules and solids were relaxed in rev-vdW-DF2 too, in cells and meshes of their own, and each method has one cutoff for them and the slab. Atoms count as bonded within 1.22 times the sum of their covalent radii plus 0.1 Å, and hollows of different stacking aren't told apart. Wavenumbers are with the slab held still, so by the reduced mass the stretch of a bond to one of its atoms is too low, by up to about half where that atom is much the lighter.", "search": "The learned potential PET-MAD relaxed 112 starts, which were made by bringing the free molecule down onto the face, so a form that lies behind a barrier isn't among them. It then tried 96 changes to the lowest. Another learned potential relaxed 144 more starts. DFT relaxed 5 of the proposed structures.", "known_errors": ["Against 9 binding energies of H, O and small molecules on Ru, Rh and Ir, derived from measurements, the mean absolute error was 0.33 eV (29% of the mean size) in rev-vdW-DF2, 0.49 (43%) in r²SCAN+rVV10, 0.33 (29%) in optB88-vdW and 0.29 (25%) in RPBE. In rev-vdW-DF2, all of them were too strong. RPBE's error is mostly that of NH₃ and two alkanes, which it binds too weakly or not at all. In rev-vdW-DF2, 7 differences between them of over 0.2 eV (0.61 on average) were 25% off, and 100% had the right sign. So rev-vdW-DF2 missed our pass mark (0.2 eV and 25%, with differences under 50% off and 85% right in sign). Trends between faces are barely tested. No measured case had a halogen, a precursor or a large ligand, or was on Mo or a compound.", "A random 75 early fragments were searched again, about three times as hard and from another seed. In rev-vdW-DF2 that found a state over 0.1 eV lower (3% of a mean formation energy) in 6 of them, by at most 0.8 eV. The larger ones among them had had about 50 to 65 starts on PET-MAD, where later ones have 112."], "adsorption_energy_eV": {"reaction": "SiCl(CH3)3(g) → SiCl(CH3)3*", "rev-vdW-DF2": -0.63, "r²SCAN+rVV10": -0.82, "optB88-vdW": -0.71, "RPBE": 0.38, "range": "1.20 eV, 189% of their mean size (0.19 eV without RPBE)", "signs": "differ, but only by RPBE's"}, "formation_energy_eV": {"reaction": "3 CH4(g) + SiH4(g) + HCl(g) → SiCl(CH3)3* + 4 H2(g)", "rev-vdW-DF2": -0.97, "r²SCAN+rVV10": -1.17, "optB88-vdW": -1.09, "RPBE": 0.47, "range": "1.64 eV, 177% of their mean size (0.20 eV without RPBE)", "signs": "differ, but only by RPBE's"}, "desorption": {"about": "Whole, by detailed balance with an ideal gas, assuming that every collision sticks with no barrier, on 15 sites a nm². It may react sooner. The adsorbate's atoms vibrate harmonically on a rigid slab, with imaginary modes and those under 50 cm⁻¹ raised to that, which understates the entropy of what is loosely bound.", "°C": [200, 300, 400], "rev-vdW-DF2_zero_point_change_on_adsorbing_eV": -0.0, "free_energy_of_adsorption_at_10_Pa_eV": {"rev-vdW-DF2": [0.56, 0.8, 1.03], "r²SCAN+rVV10": [0.36, 0.6, 0.83], "optB88-vdW": [0.48, 0.71, 0.95]}, "log10_rate_constant_per_s": {"rev-vdW-DF2": [9.9, 10.8, 11.5], "r²SCAN+rVV10": [7.7, 9.1, 10.0], "optB88-vdW": [9.0, 10.1, 10.9], "range": [2.2, 1.7, 1.5]}, "unbound_at_this_structure_or_too_weakly_bound_for_a_rate_in": ["RPBE"]}, "in_rev-vdW-DF2": {"bonded": "Cl to 1 Ir", "bonds_to_the_slab_Å": {"Cl14–Ir(s)": [2.58]}, "own_bonds_Å": {"C1–Si5": 1.86, "Si5–C6": 1.87, "Si5–C10": 1.86, "Si5–Cl14": 2.16}, "bader_charge_e": 0.1, "bader_charges_e": {"C1": -0.76, "Si5": 2.77, "C6": -0.72, "C10": -0.76, "Cl14": -0.66}, "work_function_eV": {"clean": 5.75, "with_it": 4.43}, "d_band_centre_of_the_bonded_atoms_when_clean_eV": -2.13, "largest_move_of_a_slab_atom_Å": 0.07, "wavenumbers_cm-1": "28 39 47 65 74 92 133 148 161 169 182 214 222 233 394 610 667 677 683 746 748 823 841 848 1239 1240 1247 1378 1379 1384 1391 1405 1413 2893 2895 2944 2973 2974 3016 3019 3020 3034", "poses_and_their_eV_above_it_on_the_structures_mesh": [["Cl to 1 Ir", 0.0], ["no bond to the slab", 0.2]], "structure_Å": "C1 0.00 0.00 3.64; H2 0.67 -0.49 4.36; H3 0.38 -0.22 2.62; H4 -1.00 -0.45 3.72; Si5 -0.03 1.83 3.96; C6 -0.75 2.25 5.63; H7 -1.75 1.80 5.76; H8 -0.84 3.34 5.76; H9 -0.10 1.86 6.42; C10 1.58 2.69 3.64; H11 1.49 3.78 3.74; H12 2.34 2.33 4.36; H13 1.96 2.47 2.63; Cl14 -1.50 2.70 2.63; Ir(s) -1.24 2.54 0.07"}, "run_times": ["a search for a fragment's poses with the learned potential PET-MAD (110 atoms): 1,340 s on 16 vCPUs (Intel Xeon).", "relaxations with a learned potential, and not DFT (110 atoms): 23 s on one shared H100.", "rev-vdW-DF2 relaxation of a slab, 6 runs (96 to 110 atoms): 58 to 1,171 s each on 16 vCPUs (AMD EPYC, Intel Xeon).", "rev-vdW-DF2 single point on a slab, with a search for lower electronic states, 3 runs (96 to 110 atoms): 37 to 762 s each on 16 vCPUs (AMD EPYC, Intel Xeon).", "r²SCAN+rVV10 single point on a slab, with a search for lower electronic states, 2 runs (96 to 110 atoms): 276 to 485 s each on 16 vCPUs (AMD EPYC, Intel Xeon).", "optB88-vdW single point on a slab, with a search for lower electronic states, 2 runs (96 to 110 atoms): 70 to 384 s each on 16 vCPUs (AMD EPYC, Intel Xeon).", "RPBE single point on a slab, with a search for lower electronic states, 2 runs (96 to 110 atoms): 52 to 95 s each on 16 vCPUs (AMD EPYC).", "rev-vdW-DF2 force constants of an adsorbate by finite differences in the DFT code, 3 runs (110 atoms): 873 to 2,490 s each on 16 vCPUs (AMD EPYC, Intel Xeon)."]}